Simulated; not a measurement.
{"formula": "Mn4SnS8", "space_group": "R-3m", "property": "magnetic ground state among collinear orders", "method": {"name": "r²SCAN", "program": "dft", "known_error": "On metals of V to Ni other than oxides and halides in our tests, it told rightly whether a magnet has a net moment or is an antiferromagnet in 82 of 96, made strong magnets' net moments 14% too large on average, and gave moments to 13 of 22 that have no magnetic order. Its competing phases and elements may have used any of our builds. Put on one zero, their energies agreed within 0.13 meV per atom in nine of ten, but about one magnetic run in fifty ended in another state."}, "notes": ["The moments are spins alone, and a site's is that within a sphere whose radius is about 0.4 of its atom's shortest bond.", "A label such as Mn1 counts that element's sites, in the structure's order.", "The values with spin–orbit coupling rest on a further run, with no atom moved and the spins started along c. All the others leave it out.", "The polarisation is averaged over about 0.1 eV.", "Moments that are too large can reverse the polarisation's sign, as they do in iron.", "In our tests r²SCAN made most magnetic metals' net moments too large, a few by over half. A weak moment can be several times too large, and even a large one may not be real.", "Without a U, r²SCAN can turn an insulating sulfide or selenide with moments into a metal, as r²SCAN did GaV₄S₈ in our tests, though most such metals had no gap in HSE06 either."], "caution": "Some of these results are doubtful; see the notes after them.", "structure": {"cell": {"a": 6.968, "c": 19.128}, "sites": [["Mn", "3a", 0, 0, 0], ["Mn", "9e", 0.5, 0, 0], ["Sn", "3b", 0, 0, 0.5], ["S", "6c", 0, 0, 0.2668], ["S", "18h", 0.1637, 0.8363, 0.596]], "relaxed_in": "r²SCAN", "starting_structure": "a calculated one from the Alexandria database"}, "values": {"magnetic_order": "ferromagnetic", "kind_of_order_is_decided_in_this_method": true, "net_moment_μB_per_formula_unit": 14.05, "magnetisation_T": 0.61, "site_moments_μB": {"Mn1": 3.98, "Mn2": 3.34, "S1": -0.14, "S2": -0.09}, "spin_polarisation_at_fermi_level_percent": 96, "with_spin_orbit": {"sizes_of_spin_moments_μB": {"Mn": {"from": 3.35, "to": 3.94}}, "net_spin_moment_μB_per_formula_unit": 14.1}, "without_it_on_the_same_k_points": {"sizes_of_spin_moments_μB": {"Mn": {"from": 3.35, "to": 3.94}}, "net_spin_moment_μB_per_formula_unit": 14.11}, "list_of_orders": [{"order": "parallel spins", "energy_meV_per_magnetic_atom": 0}, {"order": "spins opposed in 1/3 of the Mn1–Mn2 pairs at 3.48 Å, 2/3 of the Mn2–Mn2 pairs at 3.48 Å and 1/3 of the Mn1–Mn2 pairs at 6.69 Å", "energy_meV_per_magnetic_atom": 31}, {"order": "spins opposed in none of the Mn1–Mn2 pairs at 3.48 Å, none of the Mn2–Mn2 pairs at 3.48 Å and half of the Mn1–Mn2 pairs at 6.69 Å", "energy_meV_per_magnetic_atom": 36}, {"order": "spins opposed in all of the Mn1–Mn2 pairs at 3.48 Å, none of the Mn2–Mn2 pairs at 3.48 Å and none of the Mn1–Mn2 pairs at 6.69 Å", "energy_meV_per_magnetic_atom": 67}]}, "ground_state": {"method": "r²SCAN", "program": "dft", "energy_above_hull_meV_per_atom": 66}, "notes_on_the_results": {"notes": ["By their coarse meshes of k-points, the list's energies can be several meV off.", "This is the lowest state found from 11 collinear starts. The list's distances and energies, per Mn, are from rougher runs with fewer k-points, on the structure relaxed from parallel spins. With the two compared states relaxed and with the full k-points, the best other state of short period (spins opposed in 2/3 of the Mn1–Mn2 pairs at 3.48 Å, 2/3 of Mn2–Mn2 at 3.48 Å and 2/3 of Mn1–Mn2 at 6.69 Å) lies 51 meV per Mn higher. An order that turns over less often, as with two layers up and two down, or unevenly, as with one spin in four, lies closer to parallel spins, at +22 meV per Mn with the full k-points, but isn't counted as the best other state. At least one more order whose period is longer than the shortest in its direction lies closer too, and isn't counted either. The list leaves out further states, from +44 up."]}}